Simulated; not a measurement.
{"formula": "C16H17BrN2O4", "space_group": "P-1", "property": "Bader charges", "method": {"name": "r²SCAN+rVV10, with Bader's analysis of the density", "program": "our DFT code", "known_error": "In our tests on over 100 crystals, our DFT code's and VASP's mean charges of an element differed by 0.01 e in the median, and by about 0.3 e at most, in perchlorates, where our DFT code's match a calculation with all the electrons."}, "notes": ["Sites are numbered by element in the order of the structure's list, and are given only where an element's atoms differ by 0.05 e or more.", "A Bader charge is not an oxidation state: in a salt it's usually smaller, and in an alloy it also counts how the atoms share the space.", "Our own script averages the atoms' charges, and gives any maximum of the density on a bond between two like atoms of a non-metal or metalloid to those atoms.", "The remaining notes are on the crystal's structure and ground state.", "In a crystal of molecules, the gap in r²SCAN+rVV10 was typically 35 to 45% narrower than by G₀W₀ in our tests."], "values": {"mean_charges_e": {"C": 0.39, "H": 0.06, "O": -1.17, "N": -1.28, "Br": -0.16}, "charges_of_unlike_sites_e": {"C1": 0.44, "C2": 0.02, "C3": 0.53, "C4": 0.95, "C5": -0.02, "C6": 0.54, "C7": 1.2, "C8": -0.01, "C9": -0.02, "C10": 0.43, "C11": -0.01, "C12": 0.33, "C13": 0.42, "C14": 1.49, "C15": 0.02, "C16": -0.01, "H1": 0.1, "H2": 0.05, "H3": 0.08, "H4": 0.16, "H5": 0.04, "H6": 0.08, "H7": 0.1, "H8": 0.03, "H9": 0.04, "H10": 0.02, "H11": 0.11, "H12": 0.04, "H13": 0.06, "H14": 0.09, "H15": 0.04, "H16": 0.04, "H17": 0.03, "O1": -1.15, "O2": -1.14, "O3": -1.15, "O4": -1.26, "N1": -1.25, "N2": -1.3}, "mean_basin_volumes_Å3": {"C": 8.7, "H": 6.4, "O": 14.7, "N": 13.3, "Br": 37.9}}, "structure": {"cell": {"a": 8.914, "b": 9.137, "c": 10.671, "alpha": 82.07, "beta": 72.46, "gamma": 66.58}, "sites": [["C", "2i", 0.0114, 0.3355, 0.3657], ["C", "2i", 0.0116, 0.28, 0.4988], ["C", "2i", 0.0152, 0.1779, 0.7583], ["C", "2i", 0.0941, 0.6368, 0.7129], ["C", "2i", 0.105, 0.7876, 0.4249], ["C", "2i", 0.1027, 0.8397, 0.2969], ["C", "2i", 0.1121, 0.4262, 0.1727], ["C", "2i", 0.1298, 0.2923, 0.5532], ["C", "2i", 0.1314, 0.2422, 0.6817], ["C", "2i", 0.1368, 0.1297, 0.936], ["C", "2i", 0.2296, 0.4824, 0.071], ["C", "2i", 0.2663, 0.7912, 0.7251], ["C", "2i", 0.3129, 0.9475, 0.2734], ["C", "2i", 0.4008, 0.5233, 0.6567], ["C", "2i", 0.4564, 0.7558, 0.6691], ["C", "2i", 0.4648, 0.4261, 0.3268], ["H", "2i", 0.1133, 0.0802, 0.0352], ["H", "2i", 0.1295, 0.2517, 0.937], ["H", "2i", 0.1972, 0.7981, 0.4661], ["H", "2i", 0.1751, 0.5341, -0.0109], ["H", "2i", 0.1867, 0.9008, 0.6853], ["H", "2i", 0.2205, 0.3434, 0.4967], ["H", "2i", 0.2235, 0.2567, 0.7204], ["H", "2i", 0.2256, 0.7969, 0.8329], ["H", "2i", 0.2387, 1.0201, 0.3608], ["H", "2i", 0.263, 0.0559, 0.8774], ["H", "2i", 0.2694, 0.5627, 0.1072], ["H", "2i", 0.3721, 0.0157, 0.1975], ["H", "2i", 0.3448, 0.481, 0.3998], ["H", "2i", 0.4096, 0.8381, 0.2984], ["H", "2i", 0.4468, 0.4715, 0.2296], ["H", "2i", 0.4817, 0.7989, 0.5672], ["H", "2i", 0.5029, 0.8109, 0.7254], ["O", "2i", 0.008, 0.1259, 0.8839], ["O", "2i", 0.1446, 0.376, 0.291], ["O", "2i", 0.204, 0.9124, 0.2176], ["O", "2i", 0.4171, 0.3918, 0.6283], ["N", "2i", 0.0278, 0.5807, 0.8345], ["N", "2i", 0.2501, 0.6532, 0.683], ["Br", "2i", 0.447, 0.3029, -0.0052]], "relaxed_in": "r²SCAN+rVV10", "starting_structure": "a measured one from the Crystallography Open Database"}, "ground_state": {"method": "r²SCAN+rVV10", "program": "our DFT code", "energy_above_hull_meV_per_atom": 257, "magnetic_order": "none"}, "notes_on_the_results": {"notes": ["The basins leave out 2% of the cell, where the density is under 0.001 electrons per bohr³.", "The remaining notes are on the crystal's structure and ground state.", "Its volume ends 7% smaller than in the measured structure from which it began. The calculation leaves out thermal and zero-point expansion."]}, "run_times": {"this_property": ["Our DFT code, r²SCAN+rVV10 single point with Bader charges (80 atoms, 60 k-points): 38 s on 16 vCPUs (AMD EPYC)."]}}